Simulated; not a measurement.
{"series": "Capture at the (0/-1) level of Lu on a cation's site, in several hosts", "what_changes": "the host", "about": "These values are gathered from the members' own records, and the series may have further members that aren't given here. A pair of members is compared in the methods that have both. The methods disagree on it if two put it in opposite orders, each by more than any stated margin, and it's otherwise too close to tell if one is within that margin. Signs are counted likewise. A percentage is null where the mean size is within the margin. Agreement between methods doesn't show that they're right.", "quantities": [{"quantity": "the level above the valence band, in eV", "methods_and_checks": ["DFT, in supercells of 120 to 224 sites, with the screened hybrid HSE06, r²SCAN with 1/ε∞ of exact exchange (DD-r²SCAN), the middle-range hybrid HISS and plain r²SCAN. Each has its own band edges and its own curves, along the line between the two charges' minima. A small v is a vacancy. HSE06's levels passed their lab check, missing 55 measured ones, mostly in Si, Ge and GaN, by 0.13 eV on average (10% of the gap), while HISS's and r²SCAN's failed it. HSE06's differences within a host missed by 0.14 eV, nearly their own mean size, its only three in oxides were about 0.4 eV too shallow, and no gate oxide or silicon nitride was checked."], "members": [{"member": "Lu_Hf in monoclinic HfO₂", "note": "Its own record has further notes.", "HSE06": 0.51, "DD-r²SCAN": 0.99, "HISS": 1.03}, {"member": "Lu_Hf in polar orthorhombic HfO₂", "note": "Its own record has further notes. The search for starts, in HSE06 or r²SCAN, met a state well under its own lowest Lu_Hf(0), at this charge or another, in which the host had rearranged further or another defect had formed. That state wasn't taken as a start.", "HSE06": 0.58, "DD-r²SCAN": 0.98, "HISS": 1.02, "r²SCAN": 0.04}], "agreement": {"margin": 0.03, "all methods": {"on_each_member's_sign": {"agree": 2, "disagree": 0}, "on_each_pair's_order": {"agree": 0, "disagree": 0, "too_close_to_tell": 1}}, "DD-r²SCAN against HSE06": {"on_each_member's_sign": {"agree": 2, "disagree": 0}, "on_each_pair's_order": {"agree": 0, "disagree": 0, "too_close_to_tell": 1}, "mean_difference": 0.44, "mean_absolute_difference_as_percent_of_the_mean_size": 80.7, "mean_absolute_difference_in_changes_between_members_as_percent_of_their_mean_size": 114.3}, "HISS against HSE06": {"on_each_member's_sign": {"agree": 2, "disagree": 0}, "on_each_pair's_order": {"agree": 0, "disagree": 0, "too_close_to_tell": 1}, "mean_difference": 0.48, "mean_absolute_difference_as_percent_of_the_mean_size": 88.1, "mean_absolute_difference_in_changes_between_members_as_percent_of_their_mean_size": 114.3}}}, {"quantity": "the mean of the two charges' relaxation energies, in eV", "methods_and_checks": ["DFT, in supercells of 120 to 224 sites, with the screened hybrid HSE06, r²SCAN with 1/ε∞ of exact exchange (DD-r²SCAN), the middle-range hybrid HISS and plain r²SCAN. Each has its own band edges and its own curves, along the line between the two charges' minima. A small v is a vacancy. These missed their lab check: 20 in HSE06, mostly in GaN, were too large by 0.17 eV on average (53% of their mean), as an offset and not a factor, though changes within a host were good to 28%."], "members": [{"member": "Lu_Hf in monoclinic HfO₂", "note": "Its own record has further notes. HSE06's, DD-r²SCAN's and HISS's rest on an extended curve.", "HSE06": 1.1, "DD-r²SCAN": 1.18, "HISS": 1.37}, {"member": "Lu_Hf in polar orthorhombic HfO₂", "note": "Its own record has further notes. HSE06's, DD-r²SCAN's and r²SCAN's rest on an extended curve.", "HSE06": 1.16, "DD-r²SCAN": 1.21, "HISS": 1.31}]}, {"quantity": "the classical barrier to capturing a hole, in eV, where the level is in the gap and the curves give one under 2.5", "methods_and_checks": ["DFT, in supercells of 120 to 224 sites, with the screened hybrid HSE06, r²SCAN with 1/ε∞ of exact exchange (DD-r²SCAN), the middle-range hybrid HISS and plain r²SCAN. Each has its own band edges and its own curves, along the line between the two charges' minima. A small v is a vacancy. These missed their lab check: half of 16 in HSE06 were 0.12 to 2.3 eV where the measured activation energy is under 0.09, so a high one doesn't show that the real capture is slow."], "members": [{"member": "Lu_Hf in monoclinic HfO₂", "note": "Its own record has further notes. HSE06's, DD-r²SCAN's and HISS's rest on an extended curve.", "HSE06": 0.06, "DD-r²SCAN": 0.0, "HISS": 0.02}, {"member": "Lu_Hf in polar orthorhombic HfO₂", "note": "Its own record has further notes. HSE06's, DD-r²SCAN's, HISS's and r²SCAN's rest on an extended curve.", "HSE06": 0.05, "DD-r²SCAN": 0.0, "HISS": 0.01}]}]}